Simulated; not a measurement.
{"formula": "In7Bi5", "space_group": "Cm", "property": "Bader charges", "method": {"name": "r²SCAN+rVV10, with Bader's analysis of the density", "program": "our DFT code", "known_error": "In our tests on over 100 crystals, our DFT code's and VASP's mean charges of an element differed by 0.01 e in the median, and by about 0.3 e at most, in perchlorates, where our DFT code's match a calculation with all the electrons."}, "notes": ["Sites are numbered by element in the order of the structure's list, and are given only where an element's atoms differ by 0.05 e or more.", "A Bader charge is not an oxidation state: in a salt it's usually smaller, and in an alloy it also counts how the atoms share the space.", "Our own script averages the atoms' charges, and gives any maximum of the density on a bond between two like atoms of a non-metal or metalloid to those atoms.", "Electrons between the atoms, as in an electride, count as an atom's unless the density has a maximum there.", "The values leave out spin–orbit coupling."], "caution": "The crystal's structure or ground state is in some doubt; see the notes after the results.", "values": {"mean_charges_e": {"In": 0.14, "Bi": -0.19}, "charges_of_unlike_sites_e": {"In1": 0.18, "In2": 0.18, "In3": 0.12, "In4": 0.08, "In5": 0.23, "In6": 0.06, "In7": 0.13, "Bi1": -0.28, "Bi2": 0.0, "Bi3": -0.26, "Bi4": -0.26, "Bi5": -0.17}, "mean_basin_volumes_Å3": {"In": 26.9, "Bi": 33.7}}, "structure": {"cell": {"a": 14.204, "b": 6.025, "c": 9.313, "beta": 116.43}, "sites": [["In", "2a", 0, 0, 0], ["In", "2a", 0.0275, 0, 0.3788], ["In", "2a", 0.1304, 0, 0.8047], ["In", "2a", 0.2845, 0, 0.6649], ["In", "2a", 0.6569, 0, 0.2921], ["In", "2a", 0.7496, 0, 0.7199], ["In", "2a", 0.8941, 0, 0.5619], ["Bi", "2a", 0.2221, 0, 0.3037], ["Bi", "2a", 0.3696, 0, 0.0921], ["Bi", "2a", 0.5167, 0, 0.4819], ["Bi", "2a", 0.5171, 0, 0.9052], ["Bi", "2a", 0.8012, 0, 0.0779]], "relaxed_in": "r²SCAN+rVV10", "starting_structure": "a calculated one from the Alexandria database"}, "ground_state": {"method": "r²SCAN+rVV10", "program": "our DFT code", "energy_above_hull_meV_per_atom": 78, "magnetic_order": "none"}, "notes_on_the_results": {"notes": ["The remaining notes are on the crystal's structure and ground state.", "The crystal's relaxation moved far from the starting structure."]}, "run_times": {"this_property": ["Our DFT code, r²SCAN+rVV10 single point with Bader charges (12 atoms, 240 k-points): 28 s on 16 vCPUs (AMD EPYC)."]}}